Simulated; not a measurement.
{"material": "amorphous SiO₂/largely crystalline HfO₂ with an oxide layer of 75% Tc and 25% Be", "family": "dipole layers between amorphous silica and largely crystalline hafnia", "design": {"dopant": "Be", "codopant": "Tc", "share": 75}, "added_cations_1e14_per_cm2": {"Be": 1.81, "Tc": 5.44}, "method": "Learned potentials made this structure. NEP89 quenched the two films, and PET-MAD relaxed them, and then, with every mass set to 25 u, melted the middle of the stack at 5000 K, held it at 3200 K for 4.5 ps, cooled it to 1400 K in 9 ps and then to 100 K, and relaxed it. r²SCAN at 500 eV (PAW, Γ point, dipole correction) then relaxed it for up to 12 steps, towards 0.12 eV/Å. Atoms tagged 0 stayed where the potentials put them, and those tagged 2 moved as one body. The undoped stacks' and crystalline oxides' values were calculated beforehand in the DFT code, with the same PAW files. A threshold shift is the vacuum step of a blank, which is the same stack with a layer of HfO₂, less this stack's. In trials with Tc alone, no chain of bonds joined the silica to the hafnia in 8 of 11 cells. The shift of such a cell is that of two separate faces with the oxide between them, and not of a bonded gate stack.", "check_against_measurements": "This method missed its check: for six elements, differences between mean shifts were 0.32 V off, where 0.25 was allowed and predicting no change gives 0.44. That supports a large change's direction, and not its size. The other quantities are unchecked. No measured shift was compared for Be. No measured shift was compared for Tc.", "limits": "There is no silicon channel, gate metal or fixed charge, and the layer was put at the interface by hand. The potentials have no explicit long-range electrostatics. PET-MAD's energies favour large dipoles more than r²SCAN's do, so it probably exaggerates differences between layers. The slab's free faces can set its gap. The melt's height is fixed by an assumed volume for each oxide, which the added thickness mostly repeats.", "note": "This is one small glass. Its step scatters from glass to glass by 0.6 to 1.2 V, depending on the layer, so only the mean of many is a prediction. A state's shares are as the DFT code divides it among the atoms, and another division would give other shares.", "zero_of_the_shifts": "The blank only adds HfO₂ to HfO₂, which should shift nothing, yet its vacuum step lies 0.26 ± 0.05 V from that of the stack with no layer, for an unknown cause. So the zero of these shifts is unsure by about that much, and those from the blank were mostly more negative than the measured ones.", "r2SCAN": {"vacuum_step_hafnia_less_silica_eV": -0.583, "slab_gap_eV": 0.839, "highest_filled_state_shares": {"Si": 0.0, "O": 0.95, "Hf": 0.05, "Tc": 0.0, "Be": 0.0}, "lowest_empty_state_shares": {"Si": 0.01, "O": 0.51, "Hf": 0.01, "Tc": 0.48, "Be": 0.0}, "threshold_shift_V": -1.018, "largest_force_left_eV_per_angstrom": 0.945, "dopants": {"Be": {"effective_coordination_number": 2.85, "oxygen_bond_angstrom": 1.54, "share_of_its_oxygens_on_Si": 0.33, "share_of_its_oxygens_on_Hf": 0.33}, "Tc": {"effective_coordination_number": 3.9, "oxygen_bond_angstrom": 1.715, "share_of_its_oxygens_on_Si": 0.08, "share_of_its_oxygens_on_Hf": 0.33}}, "Si_O_Si_bridges": 46, "oxygens_on_one_Si": 4, "O_O_bonds": 0}, "structure_from_the_learned_potentials": {"cell_angstrom": [10.5, 10.5, 31.0], "elements": "Si Si Si Si O Si O O O O O O O O Si O Si O O O O Si Si O Si O Si Si O Si O Si O O Si O O Si Si O Si O O O Si O Si O O O O O O O O Si O O O Si O O O O O O Si O O O Si O O O O Hf Hf Hf O O Hf O Hf O Hf O O Hf O O Hf Hf O O Hf Hf O O Hf Hf O O O O Hf O O Hf O Hf O O Hf O O O O O O O Hf O O O O Hf Hf O O O O O Hf Hf O O O O O O O O Hf Hf O Tc O O O O O O O Be O O O O O O O O Tc O Tc O Be Tc Tc O Tc O O O O", "tags": "1011010101001010100110011001000000101001000111001101111100101101010111101222222221111221111221211111112211122121212122121112112122111222121222221111111111111111111111111111111", "positions_angstrom": [[5.604, 9.89, 12.853], [0.029, 0.477, 6.146], [4.326, 1.108, 10.884], [1.439, 1.102, 9.827], [0.359, 4.674, 5.507], [9.427, 2.561, 10.937], [9.82, 3.483, 7.529], [8.797, 1.233, 11.618], [0.684, 6.24, 7.717], [6.91, 9.922, 11.896], [0.181, 1.954, 5.495], [3.672, 9.9, 7.798], [9.273, 9.079, 12.055], [10.15, 7.222, 5.518], [4.574, 3.814, 9.486], [7.643, 7.976, 5.596], [10.331, 6.152, 9.07], [6.54, 6.491, 7.394], [8.519, 3.264, 5.226], [4.909, 10.389, 9.978], [1.27, 8.308, 12.035], [5.299, 6.483, 8.406], [2.772, 0.63, 7.197], [2.524, 6.543, 10.51], [8.359, 10.194, 11.311], [7.267, 3.893, 7.448], [9.726, 9.904, 8.667], [2.971, 5.339, 11.499], [4.418, 3.445, 7.897], [9.18, 8.419, 6.022], [9.658, 9.838, 5.347], [4.358, 3.107, 6.327], [4.987, 6.878, 5.315], [2.139, 1.494, 8.425], [0.131, 5.0, 11.783], [1.559, 10.446, 6.355], [4.934, 8.452, 12.838], [0.732, 6.16, 6.086], [6.57, 6.749, 5.806], [5.123, 7.942, 9.094], [3.713, 6.039, 5.978], [9.44, 8.628, 7.642], [3.912, 6.239, 7.582], [5.054, 2.45, 10.276], [4.145, 9.227, 9.184], [0.221, 7.591, 9.789], [8.556, 4.02, 8.403], [9.779, 0.637, 7.591], [4.721, 0.69, 12.4], [9.916, 6.392, 12.308], [2.232, 6.563, 5.585], [0.369, 2.192, 10.31], [5.463, 5.217, 9.448], [7.361, 5.497, 16.769], [8.451, 3.146, 9.765], [10.281, 7.96, 12.549], [7.074, 5.351, 5.155], [8.817, 5.601, 8.726], [9.682, 3.714, 12.076], [9.993, 3.36, 5.918], [0.285, 5.05, 10.165], [2.686, 1.101, 10.863], [3.708, 4.437, 5.63], [0.562, 10.21, 9.589], [3.584, 1.677, 6.238], [1.636, 4.886, 12.369], [7.146, 3.866, 5.824], [3.286, 4.169, 10.405], [2.734, 8.93, 9.902], [8.479, 9.947, 9.703], [1.692, 7.897, 10.515], [5.812, 2.971, 5.593], [6.926, 0.886, 19.694], [0.676, 6.649, 25.792], [7.68, 6.649, 25.785], [4.179, 0.03, 24.314], [5.929, 2.695, 25.415], [7.679, 0.032, 24.316], [5.929, 4.165, 24.022], [9.431, 6.694, 23.829], [9.428, 2.694, 25.421], [4.135, 4.645, 22.158], [6.014, 4.27, 21.447], [7.285, 2.722, 21.953], [2.247, 4.542, 21.407], [5.93, 6.693, 23.829], [9.43, 4.165, 24.031], [2.375, 1.848, 18.487], [5.146, 2.511, 20.6], [4.476, 10.223, 18.66], [9.268, 8.229, 18.897], [7.68, 5.28, 24.312], [7.675, 3.842, 25.842], [2.448, 2.93, 20.186], [0.679, 5.282, 24.317], [9.352, 3.162, 21.906], [10.037, 7.525, 17.023], [10.003, 4.594, 17.488], [5.92, 2.332, 18.681], [8.765, 0.952, 18.818], [6.387, 4.276, 19.379], [2.239, 0.444, 19.823], [2.426, 1.446, 23.832], [2.428, 9.418, 24.031], [9.512, 10.099, 21.586], [4.882, 7.719, 18.901], [2.276, 8.154, 18.538], [0.677, 0.032, 24.318], [5.931, 1.442, 23.832], [8.177, 4.752, 18.594], [2.425, 6.696, 23.834], [0.221, 7.08, 19.766], [4.179, 5.281, 24.313], [9.37, 1.534, 20.715], [4.181, 6.647, 25.788], [7.978, 2.711, 18.033], [9.428, 9.417, 24.026], [4.18, 3.84, 25.84], [4.099, 0.504, 22.163], [5.93, 9.414, 24.025], [6.024, 0.966, 21.631], [7.714, 0.052, 22.281], [6.066, 10.293, 14.396], [0.678, 1.4, 25.792], [0.877, 2.86, 22.08], [9.399, 6.315, 21.322], [2.429, 2.694, 25.418], [7.892, 5.159, 22.17], [7.677, 9.091, 25.842], [0.676, 9.092, 25.843], [0.511, 5.429, 22.161], [8.334, 9.752, 17.837], [2.261, 1.292, 21.62], [2.428, 7.944, 25.419], [4.18, 9.089, 25.842], [0.679, 3.842, 25.845], [10.018, 9.951, 19.628], [7.679, 1.399, 25.791], [5.585, 3.83, 15.479], [4.178, 1.398, 25.787], [2.429, 4.167, 24.029], [9.428, 1.445, 23.835], [5.929, 7.943, 25.415], [9.428, 7.943, 25.415], [2.274, 0.126, 17.128], [5.841, 5.45, 15.837], [9.768, 2.712, 15.321], [8.895, 8.246, 21.154], [8.602, 10.468, 15.328], [8.175, 6.601, 19.348], [1.791, 3.239, 16.511], [1.993, 7.17, 15.716], [0.129, 1.842, 17.957], [1.722, 6.965, 19.488], [3.522, 7.971, 21.297], [2.442, 5.742, 19.952], [0.832, 10.479, 22.231], [4.082, 8.748, 16.408], [4.138, 2.37, 17.894], [9.348, 4.365, 20.247], [4.128, 5.816, 12.466], [5.88, 6.394, 21.09], [5.045, 7.834, 20.593], [4.576, 5.926, 16.821], [7.067, 10.09, 15.906], [6.868, 8.439, 16.202], [4.876, 6.958, 13.109], [3.321, 9.36, 17.767], [0.34, 7.059, 15.543], [5.818, 6.403, 14.37], [0.091, 3.15, 16.704], [5.911, 9.28, 20.978], [10.294, 8.141, 14.205], [6.358, 0.796, 16.958], [10.491, 5.478, 15.093]]}, "structure_after_r2SCAN": {"cell_angstrom": [10.5, 10.5, 31.0], "elements": "Si Si Si Si O Si O O O O O O O O Si O Si O O O O Si Si O Si O Si Si O Si O Si O O Si O O Si Si O Si O O O Si O Si O O O O O O O O Si O O O Si O O O O O O Si O O O Si O O O O Hf Hf Hf O O Hf O Hf O Hf O O Hf O O Hf Hf O O Hf Hf O O Hf Hf O O O O Hf O O Hf O Hf O O Hf O O O O O O O Hf O O O O Hf Hf O O O O O Hf Hf O O O O O O O O Hf Hf O Tc O O O O O O O Be O O O O O O O O Tc O Tc O Be Tc Tc O Tc O O O O", "tags": "1011010101001010100110011001000000101001000111001101111100101101010111101222222221111221111221211111112211122121212122121112112122111222121222221111111111111111111111111111111", "positions_angstrom": [[5.567, 9.859, 12.818], [0.029, 0.477, 6.146], [4.325, 1.11, 10.879], [1.438, 1.099, 9.824], [0.359, 4.674, 5.507], [9.418, 2.547, 10.928], [9.82, 3.483, 7.529], [8.806, 1.218, 11.621], [0.684, 6.24, 7.717], [6.93, 9.91, 11.941], [0.181, 1.954, 5.495], [3.672, 9.9, 7.798], [9.302, 9.08, 12.12], [10.15, 7.222, 5.518], [4.565, 3.815, 9.481], [7.643, 7.976, 5.596], [10.333, 6.149, 9.063], [6.54, 6.491, 7.394], [8.519, 3.264, 5.226], [4.907, 10.388, 9.98], [1.287, 8.303, 12.031], [5.299, 6.483, 8.406], [2.772, 0.63, 7.197], [2.522, 6.526, 10.511], [8.376, 10.173, 11.344], [7.267, 3.893, 7.448], [9.726, 9.904, 8.667], [2.953, 5.316, 11.496], [4.418, 3.445, 7.897], [9.18, 8.419, 6.022], [9.658, 9.838, 5.347], [4.358, 3.107, 6.327], [4.987, 6.878, 5.315], [2.139, 1.494, 8.425], [0.118, 4.987, 11.743], [1.559, 10.446, 6.355], [4.875, 8.436, 12.682], [0.732, 6.16, 6.086], [6.57, 6.749, 5.806], [5.13, 7.946, 9.086], [3.713, 6.039, 5.978], [9.44, 8.628, 7.642], [3.912, 6.239, 7.582], [5.048, 2.453, 10.272], [4.148, 9.224, 9.183], [0.228, 7.583, 9.787], [8.556, 4.02, 8.403], [9.779, 0.637, 7.591], [4.731, 0.698, 12.391], [9.913, 6.393, 12.236], [2.232, 6.563, 5.585], [0.367, 2.185, 10.312], [5.455, 5.217, 9.448], [7.057, 5.208, 16.663], [8.443, 3.129, 9.755], [10.311, 7.939, 12.558], [7.074, 5.351, 5.155], [8.817, 5.601, 8.726], [9.665, 3.712, 12.052], [9.993, 3.36, 5.918], [0.296, 5.027, 10.131], [2.685, 1.091, 10.861], [3.708, 4.437, 5.63], [0.569, 10.207, 9.578], [3.584, 1.677, 6.238], [1.609, 4.874, 12.359], [7.146, 3.866, 5.824], [3.269, 4.158, 10.394], [2.739, 8.915, 9.895], [8.503, 9.917, 9.735], [1.7, 7.884, 10.512], [5.812, 2.971, 5.593], [6.685, 0.69, 19.594], [0.424, 6.382, 25.715], [7.427, 6.382, 25.708], [3.927, -0.237, 24.237], [5.676, 2.428, 25.338], [7.426, -0.235, 24.239], [5.676, 3.898, 23.945], [9.178, 6.427, 23.752], [9.175, 2.427, 25.344], [3.86, 4.377, 22.056], [5.756, 4.035, 21.389], [7.042, 2.475, 21.871], [1.966, 4.217, 21.315], [5.678, 6.426, 23.752], [9.177, 3.898, 23.954], [2.16, 1.408, 18.485], [4.9, 2.279, 20.519], [4.204, 9.655, 18.119], [8.975, 8.022, 18.876], [7.427, 5.013, 24.235], [7.422, 3.575, 25.765], [2.183, 2.553, 20.124], [0.427, 5.015, 24.24], [9.101, 2.945, 21.842], [9.543, 7.348, 16.898], [9.757, 4.44, 17.307], [5.684, 2.145, 18.62], [8.532, 0.763, 18.776], [6.154, 4.066, 19.311], [2.168, 0.038, 19.791], [2.173, 1.179, 23.755], [2.175, 9.151, 23.954], [9.259, 9.879, 21.528], [4.681, 7.216, 18.715], [1.99, 7.732, 18.32], [0.424, -0.235, 24.241], [5.678, 1.175, 23.755], [7.923, 4.565, 18.537], [2.172, 6.429, 23.757], [-0.059, 6.819, 19.642], [3.926, 5.014, 24.236], [9.122, 1.304, 20.661], [3.928, 6.38, 25.71], [7.832, 2.533, 18.006], [9.175, 9.15, 23.949], [3.927, 3.573, 25.763], [3.874, 0.236, 22.101], [5.677, 9.147, 23.948], [5.78, 0.717, 21.549], [7.435, -0.23, 22.191], [5.917, 10.144, 14.41], [0.426, 1.133, 25.715], [0.622, 2.582, 22.003], [9.147, 6.076, 21.265], [2.176, 2.427, 25.341], [7.652, 4.905, 22.088], [7.425, 8.824, 25.765], [0.423, 8.825, 25.766], [0.239, 5.135, 22.075], [8.081, 9.564, 17.789], [2.034, 0.973, 21.58], [2.175, 7.678, 25.342], [3.927, 8.822, 25.764], [0.426, 3.575, 25.768], [9.778, 9.735, 19.572], [7.426, 1.132, 25.714], [5.841, 3.724, 14.648], [3.925, 1.131, 25.71], [2.176, 3.9, 23.952], [9.176, 1.178, 23.758], [5.677, 7.676, 25.338], [9.175, 7.676, 25.338], [1.838, -0.225, 17.0], [5.746, 5.196, 15.466], [9.19, 2.41, 15.385], [8.671, 8.019, 21.083], [8.424, 9.979, 15.304], [7.881, 6.398, 19.298], [1.238, 3.135, 15.927], [1.359, 6.2, 15.837], [-0.005, 1.69, 17.886], [1.422, 6.598, 19.339], [3.209, 7.643, 21.002], [2.078, 5.337, 19.794], [0.593, 10.196, 22.152], [3.394, 8.233, 15.932], [3.896, 1.982, 17.841], [9.103, 4.151, 20.152], [4.109, 5.78, 12.471], [5.601, 6.155, 21.048], [4.769, 7.532, 20.379], [4.266, 5.235, 16.266], [6.869, 9.87, 15.947], [6.402, 8.307, 16.359], [4.86, 6.964, 13.04], [2.897, 8.913, 17.374], [-0.186, 6.684, 15.489], [5.838, 6.48, 14.282], [-0.28, 2.918, 16.583], [5.581, 9.034, 20.693], [10.388, 7.981, 14.234], [6.27, 0.729, 16.887], [9.442, 5.399, 14.828]]}, "run_times": ["melt and quench of 2 cells with the learned potential PET-MAD, 64 runs (175 atoms): 2,237 to 7,540 s each on 4 vCPUs (AMD EPYC, Intel Xeon).", "r²SCAN relaxation, 126 runs (175 atoms): 213 to 1,659 s each on 16 vCPUs (AMD EPYC, Intel Xeon).", "HSE06 single point, 3 runs (175 atoms): 982 to 1,616 s each on 16 vCPUs (AMD EPYC, Intel Xeon)."]}